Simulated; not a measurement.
{"formula": "La3Pt4", "space_group": "R-3", "property": "surface energy and work function", "of": {"face": "(1 0 -1 1)", "termination": "half a plane of Pt, with Pt at 0.30 Å and La at 0.48 Å beneath it as cut"}, "method": {"name": "r²SCAN on a slab", "program": "dft", "known_error": "In our r²SCAN tests, work functions were 0.2 eV too low on average and up to 0.7 (37 faces of 16 crystals), and five elements' mean surface energies within 21% of measurement; compounds' are untested."}, "notes": ["The surface stress is rough: in our test on one face of a metal, it went from 0.8 to 1.9 N/m with the mesh and the thickness.", "The cut leaves half of one plane on each side, and a face that ends in a whole plane can have very different values.", "The cut breaks 24.1 La–Pt (2.93 to 3.33 Å), 6.4 Pt–Pt (2.91 to 3.04 Å) and 3.2 La–La (3.64 Å) bonds per nm², for the two new faces together.", "The slab is bare and stoichiometric. A learned potential (PET-OMat) chose its cut and starting positions, from which r²SCAN relaxed it. A reconstruction may have been missed, and no other thickness was tried.", "The values leave out spin–orbit coupling."], "values": {"surface_energy_J_per_m2": 1.16, "work_function_eV": 3.11, "tensile_surface_stress_averaged_over_directions_N_per_m": 1.3, "outer_atoms_move_out_from_slab_middle_A": {"Pt": -0.31}}, "structure": {"cell": {"a": 13.935, "c": 5.828}, "sites": [["La", "18f", 0.0419, 0.2085, 0.2413], ["Pt", "3a", 0, 0, 0], ["Pt", "3b", 0, 0, 0.5], ["Pt", "18f", 0.0545, 0.4452, 0.3876]], "relaxed_in": "r²SCAN", "starting_structure": "a calculated one from the Materials Project", "slab": {"atoms": 56, "thickness_A": 10.5, "surface_cell": {"a": 8.28, "b": 15.1, "gamma": 95.2}}}, "ground_state": {"method": "r²SCAN", "program": "dft", "energy_above_hull_meV_per_atom": 0, "magnetic_order": "none"}, "notes_on_the_results": {"notes": ["Another cut of this face gives 1.17 J/m², as the mean of its two sides.", "Another cut of this face gives 1.16 J/m², as the mean of its two sides."]}, "run_times": {"this_property": ["The learned potential PET-OMat, first guess at the structure, which DFT may not use (14 atoms): 7 s on 4 vCPUs (AMD EPYC).", "The learned potential PET-OMat, screening and relaxations of candidate slabs, 3 runs (at most 112 atoms): from 70 s (1 face) to 4.6 min (13 faces) on 16 vCPUs (AMD EPYC), summing to 7.0 min.", "r²SCAN relaxation in a fixed cell, 6 runs (cell with vacuum): from 62 s (28 atoms, 35 k-points, 6 steps) to 3.5 min (56 atoms, 15 k-points, 5 steps) on 16 vCPUs (AMD EPYC), summing to 11 min.", "r²SCAN single point, 10 runs: from 60 s (28 atoms, 70 k-points, cell with vacuum) to 2.5 min (56 atoms, 28 k-points, cell with vacuum) on 16 vCPUs (AMD EPYC), summing to 16 min.", "Together these used 9.0 vCPU-hours.", "These runs were for 6 cuts of its faces together."]}}